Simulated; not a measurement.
{"formula": "ZnBeSe2", "space_group": "Pmn2_1", "property": "Pockels effect", "method": {"name": "r²SCAN perturbation theory for χ⁽²⁾, the Raman tensors, the Born charges and the vibrations at Γ, in a clamped cell at 0 K and at low optical frequency", "program": "The DFT code, with our own scripts for combining those by Veithen, Gonze and Ghosez's formula", "known_error": "In our tests on ten bulk crystals with gaps over 1.5 eV in r²SCAN, a main entry was typically 16% from the measured one and 0.6 to 1.3 times it, but three or four times off against films of AlN and GaN, and other entries were rougher."}, "notes": ["r is in Voigt's notation, with x, y and z along a, b and c. Symmetry gives the entries that aren't listed, and all change sign in the inverted crystal.", "Each largest value is over all polarisations of the light and directions of the field. The field's sense, which isn't given, is the one that makes r positive, and its parts' signs follow that.", "A field E changes the refractive index n by −n³rE/2.", "A direction in square brackets is a lattice vector's.", "The remaining notes are on the crystal's structure and ground state.", "The gap in r²SCAN is typically 20 to 30% too narrow, by our tests."], "structure": {"cell": {"a": 3.816, "b": 7.675, "c": 5.412}, "sites": [["Zn", "2a", 0, 0.1361, 0], ["Be", "2a", 0, 0.6157, 0.0029], ["Se", "2a", 0, 0.3917, 0.2704], ["Se", "2a", 0, 0.8602, 0.2243]], "relaxed_in": "r²SCAN", "starting_structure": "a calculated one from the Alexandria database"}, "values": {"largest_r_pm_per_V": 1.16, "largest_n3r_pm_per_V": 17.2, "largest_n3r_over_the_permittivity_along_the_field_pm_per_V": 2.0, "of_the_largest_r": {"light_polarised": "along [011]", "field": "along [011]", "electrons_part_pm_per_V": 1.42, "ions_part_pm_per_V": -0.26, "clamped_permittivity_along_the_field": 8.61, "vibrations_that_give_most": [{"frequency_cm-1": 484, "part_pm_per_V": -0.26, "kinetic_energy": "94% on Be"}, {"frequency_cm-1": 174, "part_pm_per_V": 0.14, "kinetic_energy": "91% on Se"}, {"frequency_cm-1": 116, "part_pm_per_V": 0.11, "kinetic_energy": "51% on Se and 47% on Zn"}]}, "r_pm_per_V": {"r42": -1.0, "r23": -0.99, "r13": 0.88, "r51": 0.86, "r33": -0.04}, "electrons_parts_pm_per_V": {"r42": -1.24, "r23": -1.21, "r13": 1.15, "r51": 1.14, "r33": -0.01}, "ions_parts_pm_per_V": {"r42": 0.23, "r23": 0.22, "r13": -0.27, "r51": -0.28, "r33": -0.04}, "refractive_indices_for_light_polarised": {"along a": 2.432, "along b": 2.467, "along c": 2.439}}, "ground_state": {"method": "r²SCAN", "program": "dft", "energy_above_hull_meV_per_atom": 20, "magnetic_order": "none"}, "notes_on_the_results": {"notes": ["The electrons' response keeps r²SCAN's own gap, which is about 2.9 eV on its k-mesh, though a mesh can miss the band edges. The cell is clamped, as above its acoustic resonances, so the part that a piezoelectric strain adds is left out.", "The product n³r is largest for about the same light and field as r.", "The ratio of n³r to the clamped permittivity along the field is largest for about the same light and field as r."]}, "run_times": {"this_property": ["r²SCAN DFPT Raman tensors and χ⁽²⁾ with their ground state (8 atoms, 90 k-points, 648-point k-mesh for the density and further k-points of its own for the field's response): 3.0 min on 16 vCPUs (AMD EPYC).", "r²SCAN DFPT Γ-point phonons, permittivity and Born charges with their ground state (8 atoms, 96 k-points, further k-points of its own for the field's response): 28 s on 16 vCPUs (AMD EPYC).", "Together these used 56 vCPU-minutes."]}}